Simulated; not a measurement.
{"pair": "Mo–Pb", "atomic_numbers": [42, 82], "series": ["Short-range repulsion between Mo and another atom", "Short-range repulsion between Pb and another atom"], "about": "The energy of two neutral atoms as they're pushed together, over that of the separate atoms in the same method. It sets how an ion scatters and slows in plasma etching, sputtering and implantation. Each value is that of the lowest electronic state found with the nuclei at rest. A real collision can be too fast to stay in that state, and can eject electrons, and in a solid the neighbours change the last few eV.", "method": "All-electron calculations in PySCF, spin-unrestricted, with scalar relativity (spin-free X2C), Gaussian nuclei, density fitting and no spin–orbit coupling. The basis is Dyall's uncontracted all-electron triple-zeta one, to which we added even-tempered diffuse functions, and d and f functions in its gaps. It has no counterpoise correction. Of the functionals, r²SCAN is the main one, and only ωB97M-V has a term for dispersion.", "search": "At each distance r²SCAN searched the spins and the numbers of filled σ, π, δ and φ orbitals, in the like double-zeta basis, with real orbitals and the symmetry C2v. It moved one electron at a time, tried the neighbouring distances' configurations and orbitals, and tried opposite spins on the two atoms. The other methods ranked up to twelve of its configurations within 2 eV of its lowest, in that basis. Its own lowest few and each of theirs were then run in the triple-zeta basis, where each method gives its lowest. They all start from r²SCAN's orbitals, so they can miss a state that it puts higher or lacks, as where Hartree–Fock would part the two spins further, or slide into another of the same symmetry. No solution's stability was tested, so one may be a saddle point, and too high. For each free atom, up to eight within 2 eV were run in every method. A d-block atom was also run from every high-spin filling of its s and d orbitals, and of their hybrids. Under about 100 eV, Hartree–Fock then made a like search of its own for the pair, and gives the lower of its two results. MP2 and CCSD(T) weren't run on that search's states.", "correlated_methods": "CCSD(T) is unrestricted MP2 in the triple-zeta basis, plus the difference between CCSD(T) and MP2 in the double-zeta one, without its highest empty orbitals. For the pair it's the lowest over the configurations that are lowest in r²SCAN, ωB97M-V or MP2. A run with an amplitude over 0.6 has broken down, and isn't counted, for the pair or for an atom. CCSD(T) also needs the same Hartree–Fock determinant in both bases. So under 100 eV it isn't given where a jump in the difference between their MP2 correlation energies suggests otherwise, as at about 0.2% of points. MP2 and CCSD(T) correlate the outer 34 of the 124 electrons, and are given only at distances where a gap still lies between those and the rest. In MP2 tests of four heavy pairs that freeze shallow shells, that raised the repulsion by up to 4% at 20 to 110 eV, and by up to 16% at a few eV.", "formulas": "ZBL, Kr–C and Molière aren't calculations of this pair. They're the general screened Coulomb formulas that simulators of sputtering and implantation use, with the last two on Firsov's screening length, as in SDTrimSP's manual (Mutzke et al., report IPP 2019-02).", "numerical_checks": "A sample of 89 pairs was searched again, about twice as widely. Atoms with open d shells are the hardest to search, and there is one such atom in 39 of those pairs, and two in 14. Of the sample's 1845 distances, the second search was over 0.05 eV lower at 5 (at worst by 0.08 eV, for Mg–La at 2.2 Å, or 4% of its energy of 2.11 eV), and the first at 4 (at worst by 0.12 eV, for Br–Zr at 2 Å, or 7.1% of its energy of -1.67 eV). At 24 test geometries of 12 pairs, a much finer grid, exact integrals on the same density, and dropping fewer nearly dependent functions each moved r²SCAN's repulsion by at most 0.004 eV, and at most 0.7%.", "lab_check": "This sort of pair hasn't been checked against measurements, which we have only for pairs of noble gases. Pairs of noble gases missed our check against 26 curves of 14 pairs, which were fitted to the scattering of fast beams between 1954 and 1974, and mostly come from one review (Leonas, Sov. Phys. Usp. 15, 266 (1973)). At the middles of those curves, from 0.4 to 78 eV, r²SCAN's closest approach is off by a mean 5.4% (the mark was 5%, the signed mean is +3.7% and the worst 13%), CCSD(T)'s by 5.4% and the ZBL formula's by 9.7%. In its changes between pairs, of a mean 0.61 Å, r²SCAN is off by 21% (the mark was a third), with the right sign in 219 of the 222 over 0.1 Å.", "doubts": ["All the methods lack spin–orbit coupling, which is strong in Pb. In rough tests of six pairs with W, Pt, Pb or Bi (smeared r²SCAN without spin, in the double-zeta basis), it raised the repulsion by 8 to 48% at 2 to 5 eV, and moved it by up to 5% near 35 eV, and by at most 0.6% over 200 eV. So the last few eV are probably too low, and the free atom's spin needn't be the real one's."], "free_atoms_in_r²SCAN": {"Mo": {"spin": 6, "highest_filled_level_eV": -4.82}, "Pb": {"spin": 2, "highest_filled_level_eV": -4.2}}, "energies_eV": [{"distance_Å": 0.4, "r²SCAN": 7852.0, "LDA": 7827.9, "PBE0": 7846.0, "ωB97M-V": 7850.8, "Hartree–Fock": 7869.0, "ZBL": 8451.5, "Kr–C": 7392.3, "Molière": 8922.6}, {"distance_Å": 0.45, "r²SCAN": 5486.4, "LDA": 5467.8, "PBE0": 5482.0, "ωB97M-V": 5485.6, "Hartree–Fock": 5498.6, "ZBL": 5961.1, "Kr–C": 5150.0, "Molière": 6459.8}, {"distance_Å": 0.5, "r²SCAN": 3935.8, "LDA": 3920.6, "PBE0": 3932.5, "ωB97M-V": 3935.1, "Hartree–Fock": 3946.0, "MP2": 3936.3, "CCSD(T)": 3938.0, "ZBL": 4301.1, "Kr–C": 3669.2, "Molière": 4747.7}, {"distance_Å": 0.6, "r²SCAN": 2177.6, "LDA": 2165.5, "PBE0": 2175.0, "ωB97M-V": 2176.7, "Hartree–Fock": 2186.9, "MP2": 2177.4, "CCSD(T)": 2179.3, "ZBL": 2360.4, "Kr–C": 1964.1, "Molière": 2648.2}, {"distance_Å": 0.7, "r²SCAN": 1272.1, "LDA": 1262.1, "PBE0": 1270.0, "ωB97M-V": 1271.4, "Hartree–Fock": 1280.9, "MP2": 1272.4, "CCSD(T)": 1274.1, "ZBL": 1365.7, "Kr–C": 1108.7, "Molière": 1522.3}, {"distance_Å": 0.8, "r²SCAN": 757.0, "LDA": 749.1, "PBE0": 755.4, "ωB97M-V": 756.3, "Hartree–Fock": 764.3, "MP2": 756.9, "CCSD(T)": 758.3, "ZBL": 822.0, "Kr–C": 649.9, "Molière": 893.8}, {"distance_Å": 0.9, "r²SCAN": 463.0, "LDA": 456.8, "PBE0": 461.7, "ωB97M-V": 462.3, "Hartree–Fock": 469.1, "MP2": 462.4, "CCSD(T)": 463.6, "ZBL": 510.6, "Kr–C": 391.4, "Molière": 533.2}, {"distance_Å": 1.0, "r²SCAN": 293.2, "LDA": 288.0, "PBE0": 292.1, "ωB97M-V": 292.4, "Hartree–Fock": 298.7, "MP2": 292.2, "CCSD(T)": 293.4, "ZBL": 325.7, "Kr–C": 240.4, "Molière": 322.1}, {"distance_Å": 1.1, "r²SCAN": 191.5, "LDA": 186.8, "PBE0": 190.5, "ωB97M-V": 190.6, "Hartree–Fock": 196.9, "MP2": 190.2, "CCSD(T)": 191.5, "ZBL": 212.7, "Kr–C": 149.9, "Molière": 196.5}, {"distance_Å": 1.2, "r²SCAN": 127.7, "LDA": 123.3, "PBE0": 126.9, "ωB97M-V": 126.8, "Hartree–Fock": 133.2, "MP2": 126.2, "CCSD(T)": 127.6, "ZBL": 141.8, "Kr–C": 94.48, "Molière": 120.9}, {"distance_Å": 1.3, "r²SCAN": 86.24, "LDA": 82.12, "PBE0": 85.53, "ωB97M-V": 85.31, "Hartree–Fock": 91.95, "MP2": 84.48, "CCSD(T)": 85.98, "ZBL": 96.39, "Kr–C": 60.09, "Molière": 74.92}, {"distance_Å": 1.4, "r²SCAN": 58.38, "LDA": 54.9, "PBE0": 58.06, "ωB97M-V": 57.84, "Hartree–Fock": 63.91, "MP2": 56.78, "CCSD(T)": 58.3, "ZBL": 66.65, "Kr–C": 38.49, "Molière": 46.69}, {"distance_Å": 1.5, "r²SCAN": 39.34, "LDA": 36.24, "PBE0": 39.14, "ωB97M-V": 39.16, "Hartree–Fock": 44.39, "MP2": 38.48, "CCSD(T)": 39.29, "ZBL": 46.81, "Kr–C": 24.8, "Molière": 29.25}, {"distance_Å": 1.6, "r²SCAN": 26.1, "LDA": 23.66, "PBE0": 26.07, "ωB97M-V": 26.27, "Hartree–Fock": 30.27, "MP2": 25.77, "CCSD(T)": 26.18, "ZBL": 33.34, "Kr–C": 16.06, "Molière": 18.41}, {"distance_Å": 1.8, "r²SCAN": 10.4, "LDA": 8.376, "PBE0": 10.46, "ωB97M-V": 10.66, "Hartree–Fock": 14.06, "MP2": 10.44, "CCSD(T)": 10.43, "ZBL": 17.53, "Kr–C": 6.811, "Molière": 7.371}, {"distance_Å": 2.0, "r²SCAN": 3.344, "LDA": 1.611, "PBE0": 3.462, "ωB97M-V": 3.642, "Hartree–Fock": 6.441, "MP2": 3.653, "CCSD(T)": 3.372, "ZBL": 9.58, "Kr–C": 2.927, "Molière": 2.989}, {"distance_Å": 2.2, "r²SCAN": 0.362, "LDA": -1.121, "PBE0": 0.508, "ωB97M-V": 0.66, "Hartree–Fock": 2.849, "MP2": 0.795, "CCSD(T)": 0.421, "ZBL": 5.388, "Kr–C": 1.271, "Molière": 1.224}, {"distance_Å": 2.4, "r²SCAN": -0.753, "LDA": -2.05, "PBE0": -0.608, "ωB97M-V": -0.527, "Hartree–Fock": 1.173, "MP2": -0.433, "CCSD(T)": -0.709, "ZBL": 3.097, "Kr–C": 0.556, "Molière": 0.505}, {"distance_Å": 2.6, "r²SCAN": -1.242, "LDA": -2.412, "PBE0": -1.197, "ωB97M-V": -1.138, "Hartree–Fock": 0.234, "MP2": -1.009, "CCSD(T)": -1.249, "ZBL": 1.809, "Kr–C": 0.245, "Molière": 0.21}], "closest_approach": {"about": "The turning point of a head-on collision with that energy in the centre-of-mass frame, by interpolating each method's energies.", "values": [{"energy_eV": 1, "distance_Å": {"r²SCAN": 2.137, "LDA": 2.032, "PBE0": 2.15, "ωB97M-V": 2.165, "Hartree–Fock": 2.427, "MP2": 2.178, "CCSD(T)": 2.142, "ZBL": 2.826, "Kr–C": 2.258, "Molière": 2.246}, "formulas'_errors_in_%_of_r²SCAN's_distance": {"ZBL": 32.2, "Kr–C": 5.6, "Molière": 5.1}, "of_the_methods_but_Hartree–Fock": {"spread_in_%_of_r²SCAN's_distance": 6.8, "against_ZBL": "all stop the atoms closer together"}}, {"energy_eV": 3, "distance_Å": {"r²SCAN": 2.016, "LDA": 1.941, "PBE0": 2.022, "ωB97M-V": 2.031, "Hartree–Fock": 2.188, "MP2": 2.033, "CCSD(T)": 2.018, "ZBL": 2.412, "Kr–C": 1.994, "Molière": 1.999}, "formulas'_errors_in_%_of_r²SCAN's_distance": {"ZBL": 19.6, "Kr–C": -1.1, "Molière": -0.8}, "of_the_methods_but_Hartree–Fock": {"spread_in_%_of_r²SCAN's_distance": 4.6, "against_ZBL": "all stop the atoms closer together"}}, {"energy_eV": 10, "distance_Å": {"r²SCAN": 1.808, "LDA": 1.769, "PBE0": 1.809, "ωB97M-V": 1.813, "Hartree–Fock": 1.888, "MP2": 1.809, "CCSD(T)": 1.809, "ZBL": 1.985, "Kr–C": 1.71, "Molière": 1.733}, "formulas'_errors_in_%_of_r²SCAN's_distance": {"ZBL": 9.8, "Kr–C": -5.4, "Molière": -4.1}, "of_the_methods_but_Hartree–Fock": {"spread_in_%_of_r²SCAN's_distance": 2.4, "against_ZBL": "all stop the atoms closer together"}}, {"energy_eV": 30, "distance_Å": {"r²SCAN": 1.567, "LDA": 1.545, "PBE0": 1.566, "ωB97M-V": 1.568, "Hartree–Fock": 1.602, "MP2": 1.563, "CCSD(T)": 1.567, "ZBL": 1.632, "Kr–C": 1.457, "Molière": 1.495}, "formulas'_errors_in_%_of_r²SCAN's_distance": {"ZBL": 4.1, "Kr–C": -7.0, "Molière": -4.6}, "of_the_methods_but_Hartree–Fock": {"spread_in_%_of_r²SCAN's_distance": 1.4, "against_ZBL": "all stop the atoms closer together"}}, {"energy_eV": 100, "distance_Å": {"r²SCAN": 1.262, "LDA": 1.251, "PBE0": 1.26, "ωB97M-V": 1.26, "Hartree–Fock": 1.277, "MP2": 1.258, "CCSD(T)": 1.261, "ZBL": 1.29, "Kr–C": 1.188, "Molière": 1.24}, "formulas'_errors_in_%_of_r²SCAN's_distance": {"ZBL": 2.2, "Kr–C": -5.9, "Molière": -1.8}, "of_the_methods_but_Hartree–Fock": {"spread_in_%_of_r²SCAN's_distance": 0.9, "against_ZBL": "all stop the atoms closer together"}}, {"energy_eV": 300, "distance_Å": {"r²SCAN": 0.995, "LDA": 0.991, "PBE0": 0.994, "ωB97M-V": 0.994, "Hartree–Fock": 0.999, "MP2": 0.994, "CCSD(T)": 0.995, "ZBL": 1.019, "Kr–C": 0.954, "Molière": 1.014}, "formulas'_errors_in_%_of_r²SCAN's_distance": {"ZBL": 2.4, "Kr–C": -4.1, "Molière": 2.0}, "of_the_methods_but_Hartree–Fock": {"spread_in_%_of_r²SCAN's_distance": 0.4, "against_ZBL": "all stop the atoms closer together"}}, {"energy_eV": 1000, "distance_Å": {"r²SCAN": 0.746, "LDA": 0.744, "PBE0": 0.745, "ωB97M-V": 0.746, "Hartree–Fock": 0.747, "MP2": 0.746, "CCSD(T)": 0.746, "ZBL": 0.761, "Kr–C": 0.719, "Molière": 0.779}, "formulas'_errors_in_%_of_r²SCAN's_distance": {"ZBL": 2.0, "Kr–C": -3.6, "Molière": 4.4}, "of_the_methods_but_Hartree–Fock": {"spread_in_%_of_r²SCAN's_distance": 0.3, "against_ZBL": "all stop the atoms closer together"}}, {"energy_eV": 3000, "distance_Å": {"r²SCAN": 0.544, "LDA": 0.543, "PBE0": 0.544, "ωB97M-V": 0.544, "Hartree–Fock": 0.545, "MP2": 0.545, "CCSD(T)": 0.545, "ZBL": 0.559, "Kr–C": 0.531, "Molière": 0.578}, "formulas'_errors_in_%_of_r²SCAN's_distance": {"ZBL": 2.7, "Kr–C": -2.4, "Molière": 6.2}, "of_the_methods_but_Hartree–Fock": {"spread_in_%_of_r²SCAN's_distance": 0.2, "against_ZBL": "all stop the atoms closer together"}}]}, "momentum_transfer_cross_section": {"about": "The classical scattering integral of 1 − cos θ over the impact area, at that energy in the centre-of-mass frame, by our own quadrature. A calculated curve counts only where it's positive, so the pair's attraction is left out. The nuclear stopping is the energy that the moving atom loses to one at rest, integrated over the impact area, and so is that area times half its loss in a head-on collision. It's for the elements' mean masses, and leaves out electronic stopping.", "values": [{"energy_eV": 100, "area_Å²": {"r²SCAN": 5.78, "LDA": 5.68, "PBE0": 5.77, "ωB97M-V": 5.76, "Hartree–Fock": 5.94, "MP2": 5.73, "CCSD(T)": 5.78, "ZBL": 6.01, "Kr–C": 5.0, "Molière": 5.39}, "formulas'_errors_in_%_of_r²SCAN's_area": {"ZBL": 3.8, "Kr–C": -13.5, "Molière": -6.9}, "nuclear_stopping": {"Mo on Pb": {"energy_in_the_laboratory_eV": 146, "eV_Å²": {"r²SCAN": 366.0, "ZBL": 380.0}}, "Pb on Mo": {"energy_in_the_laboratory_eV": 316, "eV_Å²": {"r²SCAN": 791.0, "ZBL": 821.0}}}}, {"energy_eV": 300, "area_Å²": {"r²SCAN": 3.67, "LDA": 3.63, "PBE0": 3.66, "ωB97M-V": 3.66, "Hartree–Fock": 3.71, "MP2": 3.65, "CCSD(T)": 3.67, "ZBL": 3.81, "Kr–C": 3.31, "Molière": 3.69}, "formulas'_errors_in_%_of_r²SCAN's_area": {"ZBL": 3.8, "Kr–C": -9.7, "Molière": 0.5}, "nuclear_stopping": {"Mo on Pb": {"energy_in_the_laboratory_eV": 439, "eV_Å²": {"r²SCAN": 697.0, "ZBL": 723.0}}, "Pb on Mo": {"energy_in_the_laboratory_eV": 948, "eV_Å²": {"r²SCAN": 1510.0, "ZBL": 1560.0}}}}, {"energy_eV": 1000, "area_Å²": {"r²SCAN": 2.1, "LDA": 2.09, "PBE0": 2.09, "ωB97M-V": 2.09, "Hartree–Fock": 2.1, "MP2": 2.1, "CCSD(T)": 2.1, "ZBL": 2.18, "Kr–C": 1.95, "Molière": 2.26}, "formulas'_errors_in_%_of_r²SCAN's_area": {"ZBL": 4.2, "Kr–C": -7.2, "Molière": 7.6}, "nuclear_stopping": {"Mo on Pb": {"energy_in_the_laboratory_eV": 1463, "eV_Å²": {"r²SCAN": 1330.0, "ZBL": 1380.0}}, "Pb on Mo": {"energy_in_the_laboratory_eV": 3159, "eV_Å²": {"r²SCAN": 2870.0, "ZBL": 2990.0}}}}, {"energy_eV": 3000, "area_Å²": {"r²SCAN": 1.17, "LDA": 1.17, "PBE0": 1.17, "ωB97M-V": 1.17, "Hartree–Fock": 1.17, "MP2": 1.17, "CCSD(T)": 1.17, "ZBL": 1.22, "Kr–C": 1.1, "Molière": 1.31}, "formulas'_errors_in_%_of_r²SCAN's_area": {"ZBL": 4.4, "Kr–C": -5.9, "Molière": 11.6}, "nuclear_stopping": {"Mo on Pb": {"energy_in_the_laboratory_eV": 4389, "eV_Å²": {"r²SCAN": 2220.0, "ZBL": 2320.0}}, "Pb on Mo": {"energy_in_the_laboratory_eV": 9478, "eV_Å²": {"r²SCAN": 4800.0, "ZBL": 5010.0}}}}]}, "electronic_states": {"about": "In r²SCAN. The screening is the energy as a share of the bare nuclei's repulsion. The spin is the excess of electrons with one spin over those with the other, or 2S. Where S² is well over S(S + 1), the determinant mixes several spin states, and its spin needn't be the true ground state's. Other methods' spins are given where their lowest configuration's differs. A dipole is positive if the second atom's end is. The next configuration's energy is over the lowest's, and is given only where one that was run lies within 1 eV. It has to differ in its numbers of σ, π, δ or φ electrons, or of doubly filled orbitals.", "values": [{"distance_Å": 0.4, "screening": 0.0633, "electrons": "42 σ, 50 π, 24 δ, 8 φ", "spin": 2, "S²": 2.01, "highest_filled_level_eV": -3.27, "dipole_D": -3.39, "next_configuration_eV": 0.86, "starts_tried": 24}, {"distance_Å": 0.45, "screening": 0.0498, "electrons": "43 σ, 50 π, 24 δ, 7 φ", "spin": 4, "S²": 6.0, "highest_filled_level_eV": -2.97, "dipole_D": -2.37, "starts_tried": 27}, {"distance_Å": 0.5, "screening": 0.0397, "electrons": "44 σ, 51 π, 24 δ, 5 φ", "spin": 2, "S²": 2.47, "highest_filled_level_eV": -4.02, "dipole_D": -5.27, "spin_in_other_methods": {"MP2": 0}, "next_configuration_eV": 0.15, "starts_tried": 17}, {"distance_Å": 0.6, "screening": 0.0263, "electrons": "44 σ, 52 π, 24 δ, 4 φ", "spin": 0, "S²": 0.0, "highest_filled_level_eV": -5.02, "dipole_D": -5.91, "starts_tried": 11}, {"distance_Å": 0.7, "screening": 0.018, "electrons": "44 σ, 52 π, 24 δ, 4 φ", "spin": 0, "S²": 0.0, "highest_filled_level_eV": -4.8, "dipole_D": -5.35, "starts_tried": 12}, {"distance_Å": 0.8, "screening": 0.0122, "electrons": "44 σ, 52 π, 24 δ, 4 φ", "spin": 0, "S²": 0.0, "highest_filled_level_eV": -4.63, "dipole_D": -5.01, "starts_tried": 11}, {"distance_Å": 0.9, "screening": 0.0084, "electrons": "44 σ, 52 π, 24 δ, 4 φ", "spin": 0, "S²": 0.0, "highest_filled_level_eV": -4.61, "dipole_D": -5.17, "starts_tried": 11}, {"distance_Å": 1.0, "screening": 0.00591, "electrons": "44 σ, 52 π, 24 δ, 4 φ", "spin": 0, "S²": 0.0, "highest_filled_level_eV": -4.59, "dipole_D": -5.57, "starts_tried": 14}, {"distance_Å": 1.1, "screening": 0.00425, "electrons": "44 σ, 52 π, 24 δ, 4 φ", "spin": 0, "S²": 0.0, "highest_filled_level_eV": -4.55, "dipole_D": -5.86, "starts_tried": 14}, {"distance_Å": 1.2, "screening": 0.00309, "electrons": "44 σ, 52 π, 24 δ, 4 φ", "spin": 0, "S²": 0.0, "highest_filled_level_eV": -4.56, "dipole_D": -5.56, "starts_tried": 36}, {"distance_Å": 1.3, "screening": 0.00226, "electrons": "44 σ, 52 π, 24 δ, 4 φ", "spin": 0, "S²": 0.0, "highest_filled_level_eV": -4.07, "dipole_D": -4.76, "next_configuration_eV": 0.43, "starts_tried": 37}, {"distance_Å": 1.4, "screening": 0.00165, "electrons": "45 σ, 52 π, 23 δ, 4 φ", "spin": 2, "S²": 2.03, "highest_filled_level_eV": -4.42, "dipole_D": -1.45, "spin_in_other_methods": {"LDA": 0, "ωB97M-V": 0, "MP2": 0, "CCSD(T)": 0}, "next_configuration_eV": 0.4, "starts_tried": 34}, {"distance_Å": 1.5, "screening": 0.00119, "electrons": "45 σ, 52 π, 23 δ, 4 φ", "spin": 2, "S²": 2.02, "highest_filled_level_eV": -3.67, "dipole_D": -1.43, "spin_in_other_methods": {"Hartree–Fock": 4}, "next_configuration_eV": 0.55, "starts_tried": 33}, {"distance_Å": 1.6, "screening": 0.000842, "electrons": "46 σ, 52 π, 22 δ, 4 φ", "spin": 4, "S²": 6.1, "highest_filled_level_eV": -3.82, "dipole_D": -0.43, "spin_in_other_methods": {"MP2": 2}, "next_configuration_eV": 0.45, "starts_tried": 34}, {"distance_Å": 1.8, "screening": 0.000377, "electrons": "46 σ, 52 π, 22 δ, 4 φ", "spin": 4, "S²": 6.14, "highest_filled_level_eV": -4.38, "dipole_D": -0.86, "starts_tried": 28}, {"distance_Å": 2.0, "screening": 0.000135, "electrons": "46 σ, 52 π, 22 δ, 4 φ", "spin": 4, "S²": 6.26, "highest_filled_level_eV": -4.76, "dipole_D": -1.2, "starts_tried": 30}, {"distance_Å": 2.2, "screening": 1.6e-05, "electrons": "46 σ, 52 π, 22 δ, 4 φ", "spin": 4, "S²": 6.52, "highest_filled_level_eV": -4.49, "dipole_D": -1.47, "next_configuration_eV": 0.55, "starts_tried": 30}, {"distance_Å": 2.4, "screening": -3.64e-05, "electrons": "46 σ, 52 π, 22 δ, 4 φ", "spin": 4, "S²": 6.88, "highest_filled_level_eV": -4.3, "dipole_D": -1.7, "next_configuration_eV": 0.09, "starts_tried": 34}, {"distance_Å": 2.6, "screening": -6.51e-05, "electrons": "47 σ, 51 π, 22 δ, 4 φ", "spin": 4, "S²": 6.73, "highest_filled_level_eV": -4.18, "dipole_D": -1.78, "spin_in_other_methods": {"Hartree–Fock": 8}, "next_configuration_eV": 0.19, "starts_tried": 33}]}, "convergence_with_the_basis": [{"distance_Å": 0.5, "r²SCAN_eV": {"double_zeta": 3965.6, "triple_zeta": 3935.8, "quadruple_zeta": 3926.4}, "triple_over_quadruple_in_%": 0.2}, {"distance_Å": 1.0, "r²SCAN_eV": {"double_zeta": 297.5, "triple_zeta": 293.2, "quadruple_zeta": 291.4}, "triple_over_quadruple_in_%": 0.6}, {"distance_Å": 1.6, "r²SCAN_eV": {"double_zeta": 26.52, "triple_zeta": 26.1, "quadruple_zeta": 25.99}, "triple_over_quadruple_in_%": 0.4}, {"distance_Å": 2.0, "r²SCAN_eV": {"double_zeta": 3.433, "triple_zeta": 3.344, "quadruple_zeta": 3.314}, "triple_over_quadruple_in_%": 0.9}], "against_VASP": {"about": "How close VASP's PAW files can come. These are other runs than those above: r²SCAN without spin and with Fermi smearing of 0.3 eV, for the pair and its atoms, so that both codes treat spin and occupations alike. The values are free energies. VASP had its PBE-made files, a cubic box of 11 Å and the stated cutoff. Its error is against PySCF with all electrons, and includes those of its frozen cores, its overlapping spheres, its cutoff and its box, and that of PySCF's basis. The box's reached 3.5% in tests with Cs, at 3 eV. VASP's error is given as a percentage only where the all-electron repulsion is over 3 eV. A null is a run that didn't converge or finish, as VASP's may not where its spheres overlap far.", "values": [{"distance_Å": 1.1, "all_electrons_eV": 187.6, "VASP_eV": {"Mo and Pb at 400 eV": 35.03, "Mo_pv and Pb_d at 400 eV": 113.6, "Mo_sv_GW and Pb_sv_GW at 900 eV": 206.6}, "error_in_%": {"Mo and Pb at 400 eV": -81.3, "Mo_pv and Pb_d at 400 eV": -39.5, "Mo_sv_GW and Pb_sv_GW at 900 eV": 10.1}}, {"distance_Å": 1.2, "all_electrons_eV": 123.8, "VASP_eV": {"Mo and Pb at 400 eV": 26.81, "Mo_pv and Pb_d at 400 eV": 76.35, "Mo_sv_GW and Pb_sv_GW at 900 eV": 132.2}, "error_in_%": {"Mo and Pb at 400 eV": -78.3, "Mo_pv and Pb_d at 400 eV": -38.3, "Mo_sv_GW and Pb_sv_GW at 900 eV": 6.8}}, {"distance_Å": 1.3, "all_electrons_eV": 82.3, "VASP_eV": {"Mo and Pb at 400 eV": 20.54, "Mo_pv and Pb_d at 400 eV": 52.41, "Mo_sv_GW and Pb_sv_GW at 900 eV": 85.97}, "error_in_%": {"Mo and Pb at 400 eV": -75.0, "Mo_pv and Pb_d at 400 eV": -36.3, "Mo_sv_GW and Pb_sv_GW at 900 eV": 4.5}}, {"distance_Å": 1.4, "all_electrons_eV": 54.58, "VASP_eV": {"Mo and Pb at 400 eV": 15.51, "Mo_pv and Pb_d at 400 eV": 36.53, "Mo_sv_GW and Pb_sv_GW at 900 eV": 56.12}, "error_in_%": {"Mo and Pb at 400 eV": -71.6, "Mo_pv and Pb_d at 400 eV": -33.1, "Mo_sv_GW and Pb_sv_GW at 900 eV": 2.8}}, {"distance_Å": 1.5, "all_electrons_eV": 35.81, "VASP_eV": {"Mo and Pb at 400 eV": 11.38, "Mo_pv and Pb_d at 400 eV": 25.52, "Mo_sv_GW and Pb_sv_GW at 900 eV": 36.36}, "error_in_%": {"Mo and Pb at 400 eV": -68.2, "Mo_pv and Pb_d at 400 eV": -28.7, "Mo_sv_GW and Pb_sv_GW at 900 eV": 1.6}}, {"distance_Å": 1.6, "all_electrons_eV": 22.97, "VASP_eV": {"Mo and Pb at 400 eV": 7.989, "Mo_pv and Pb_d at 400 eV": 17.57, "Mo_sv_GW and Pb_sv_GW at 900 eV": 23.17}, "error_in_%": {"Mo and Pb at 400 eV": -65.2, "Mo_pv and Pb_d at 400 eV": -23.5, "Mo_sv_GW and Pb_sv_GW at 900 eV": 0.8}}, {"distance_Å": 1.8, "all_electrons_eV": 8.059, "VASP_eV": {"Mo and Pb at 400 eV": 2.916, "Mo_pv and Pb_d at 400 eV": 7.117, "Mo_sv_GW and Pb_sv_GW at 900 eV": 8.128}, "error_in_%": {"Mo and Pb at 400 eV": -63.8, "Mo_pv and Pb_d at 400 eV": -11.7, "Mo_sv_GW and Pb_sv_GW at 900 eV": 0.9}}, {"distance_Å": 2.0, "all_electrons_eV": 1.032, "VASP_eV": {"Mo and Pb at 400 eV": -0.471, "Mo_pv and Pb_d at 400 eV": 1.033, "Mo_sv_GW and Pb_sv_GW at 900 eV": 1.073}}, {"distance_Å": 2.2, "all_electrons_eV": -2.05, "VASP_eV": {"Mo and Pb at 400 eV": -2.453, "Mo_pv and Pb_d at 400 eV": -1.995, "Mo_sv_GW and Pb_sv_GW at 900 eV": -2.021}}, {"distance_Å": 2.4, "all_electrons_eV": -3.182, "VASP_eV": {"Mo and Pb at 400 eV": -3.285, "Mo_pv and Pb_d at 400 eV": -3.145, "Mo_sv_GW and Pb_sv_GW at 900 eV": -3.159}}]}, "run_times": ["a free atom's levels in PySCF, in r²SCAN and then Hartree–Fock, to choose its frozen core, 2 runs (1 atoms): 9 to 10 s each on 16 vCPUs (AMD EPYC).", "all-electron runs of a free atom in PySCF: a search of its configurations in r²SCAN, and then LDA, PBE0, ωB97M-V, Hartree–Fock, MP2 and CCSD(T), 2 runs (1 atoms): 93 to 209 s each on 16 vCPUs (AMD EPYC).", "all-electron runs of the pair at each distance in PySCF: a search of its configurations in r²SCAN, and then LDA, PBE0, ωB97M-V, Hartree–Fock, MP2 and CCSD(T) (2 atoms): 8,664 s on 32 vCPUs (AMD EPYC).", "a search of the pair's configurations, in all-electron Hartree–Fock in PySCF (2 atoms): 5,820 s on 32 vCPUs (AMD EPYC).", "all-electron runs of a free atom in PySCF, from each high-spin filling of its s and d orbitals: r²SCAN, LDA, PBE0, ωB97M-V, Hartree–Fock, MP2 and CCSD(T) (1 atoms): 227 s on 16 vCPUs (AMD EPYC).", "all-electron r²SCAN single points without spin in PySCF, of the pair and its atoms (2 atoms): 410 s on 16 vCPUs (AMD EPYC)."]}